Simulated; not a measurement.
{"material": "amorphous SiO₂/largely crystalline HfO₂ with an oxide layer of 75% Ba and 25% Lu", "family": "dipole layers between amorphous silica and largely crystalline hafnia", "design": {"dopant": "Ba", "codopant": "Lu", "share": 25}, "added_cations_1e14_per_cm2": {"Ba": 5.44, "Lu": 1.81}, "method": "Learned potentials made this structure. NEP89 quenched the two films, and PET-MAD relaxed them, and then, with every mass set to 25 u, melted the middle of the stack at 5000 K, held it at 3200 K for 4.5 ps, cooled it to 1400 K in 9 ps and then to 100 K, and relaxed it. r²SCAN at 500 eV (PAW, Γ point, dipole correction) then relaxed it for up to 12 steps, towards 0.12 eV/Å. Atoms tagged 0 stayed where the potentials put them, and those tagged 2 moved as one body. The undoped stacks' and crystalline oxides' values were calculated beforehand in the DFT code, with the same PAW files. A threshold shift is the vacuum step of a blank, which is the same stack with a layer of HfO₂, less this stack's.", "check_against_measurements": "This method missed its check: for six elements, differences between mean shifts were 0.32 V off, where 0.25 was allowed and predicting no change gives 0.44. That supports a large change's direction, and not its size. The other quantities are unchecked. No measured shift was compared for Ba. No measured shift was compared for Lu.", "limits": "There is no silicon channel, gate metal or fixed charge, and the layer was put at the interface by hand. The potentials have no explicit long-range electrostatics. PET-MAD's energies favour large dipoles more than r²SCAN's do, so it probably exaggerates differences between layers. The slab's free faces can set its gap. The melt's height is fixed by an assumed volume for each oxide, which the added thickness mostly repeats.", "note": "This is one small glass. Its step scatters from glass to glass by 0.6 to 1.2 V, depending on the layer, so only the mean of many is a prediction. A state's shares are as the DFT code divides it among the atoms, and another division would give other shares.", "zero_of_the_shifts": "The blank only adds HfO₂ to HfO₂, which should shift nothing, yet its vacuum step lies 0.26 ± 0.05 V from that of the stack with no layer, for an unknown cause. So the zero of these shifts is unsure by about that much, and those from the blank were mostly more negative than the measured ones.", "threshold_shift_of_all_cells_V": {"mean": -1.091, "standard_error": 0.083, "cells": 128, "mean_from_the_stack_with_no_layer": -0.827}, "r2SCAN": {"vacuum_step_hafnia_less_silica_eV": -0.392, "slab_gap_eV": 4.029, "highest_filled_state_shares": {"Si": 0.0, "O": 0.92, "Hf": 0.04, "Ba": 0.01, "Lu": 0.02}, "lowest_empty_state_shares": {"Si": 0.28, "O": 0.65, "Hf": 0.0, "Ba": 0.05, "Lu": 0.01}, "threshold_shift_V": -0.849, "largest_force_left_eV_per_angstrom": 0.441, "dopants": {"Ba": {"effective_coordination_number": 5.91, "oxygen_bond_angstrom": 2.707, "share_of_its_oxygens_on_Si": 0.63, "share_of_its_oxygens_on_Hf": 0.47}, "Lu": {"effective_coordination_number": 4.67, "oxygen_bond_angstrom": 2.178, "share_of_its_oxygens_on_Si": 0.7, "share_of_its_oxygens_on_Hf": 0.3}}, "Si_O_Si_bridges": 42, "oxygens_on_one_Si": 13, "O_O_bonds": 0}, "structure_from_the_learned_potentials": {"cell_angstrom": [10.5, 10.5, 30.0], "elements": "Si Si O O O O Si Si O Si Si Si O O Si O O O O O Si Si Si O Si Si O O Si Si O Si O O O O O Si Si O O O O O O O O O O O Si O Si O O O Si O O O Si O O O O O O O O Si Si O O O O O Hf Hf Hf O O O Hf O O O O O Hf O Hf O Hf O O O O Hf O O Hf O Hf Hf Hf O O Hf Hf O Hf O O O O O Hf O O O O O Hf Hf Hf O Hf O Hf O O O O O O Hf O O O O O Hf O Hf Ba Lu O Ba O Ba O Ba Ba O Lu Ba O O O O O", "tags": "11101110100010000010101010011111000100001110011001001010010111100110010111211111121212222121212112221222111211222212111221212112221111222222112111111111111111111", "positions_angstrom": [[1.912, 0.637, 16.231], [8.093, 1.118, 9.471], [2.087, 5.74, 9.814], [2.651, 1.291, 7.474], [1.942, 9.75, 17.115], [0.467, 8.627, 13.944], [5.282, 7.247, 14.002], [8.625, 1.405, 6.364], [8.705, 9.778, 14.487], [2.862, 2.906, 7.404], [1.826, 6.92, 8.757], [10.411, 3.842, 6.314], [4.234, 8.057, 10.612], [6.499, 3.457, 7.637], [7.624, 4.631, 7.682], [4.256, 3.054, 6.483], [7.015, 5.874, 6.858], [8.949, 10.359, 5.942], [8.252, 7.234, 14.928], [7.37, 8.236, 5.816], [10.267, 10.111, 14.049], [3.783, 0.12, 7.511], [3.326, 4.726, 10.068], [3.461, 9.398, 6.48], [7.628, 8.72, 15.175], [7.291, 8.768, 9.022], [8.755, 1.414, 8.007], [0.742, 2.758, 12.276], [9.778, 1.931, 11.842], [7.961, 3.769, 10.413], [8.517, 2.235, 12.895], [5.417, 7.018, 10.846], [2.096, 7.242, 5.611], [6.136, 8.044, 8.132], [7.091, 1.838, 5.878], [5.726, 6.835, 12.456], [9.135, 4.276, 7.227], [0.604, 6.722, 6.098], [6.324, 7.329, 6.668], [3.176, 3.6, 8.862], [6.15, 8.64, 14.408], [0.557, 0.466, 15.257], [7.192, 2.395, 9.963], [7.843, 4.937, 9.245], [9.776, 2.42, 5.732], [5.564, 6.1, 15.115], [1.696, 8.294, 9.597], [1.421, 3.504, 6.897], [3.222, 7.095, 7.934], [9.471, 3.352, 10.778], [3.409, 7.758, 6.456], [8.639, 8.682, 8.063], [7.679, 3.573, 13.269], [4.869, 7.239, 5.947], [2.616, 9.936, 11.401], [10.0, 7.893, 5.833], [8.78, 8.806, 6.414], [2.334, 3.8, 14.04], [7.026, 10.352, 9.27], [7.339, 4.367, 11.816], [1.662, 4.098, 12.591], [6.942, 7.754, 10.375], [2.93, 4.006, 11.488], [5.224, 0.85, 7.287], [3.758, 9.966, 8.972], [10.376, 0.519, 12.731], [4.777, 5.57, 10.246], [0.204, 5.249, 5.478], [0.657, 6.54, 7.715], [3.047, 9.102, 10.16], [5.748, 2.313, 6.765], [9.233, 0.882, 10.6], [8.914, 2.82, 20.033], [6.185, 2.487, 20.748], [7.908, 2.537, 24.517], [0.861, 4.338, 18.784], [7.432, 6.2, 19.05], [4.882, 4.256, 20.338], [4.798, 7.777, 20.378], [3.381, 7.764, 18.757], [3.388, 0.753, 18.838], [2.658, 6.041, 24.511], [10.021, 7.85, 20.431], [10.35, 2.539, 24.46], [6.22, 9.56, 20.76], [7.91, 6.035, 24.512], [2.651, 9.54, 24.514], [10.303, 7.792, 22.503], [9.054, 7.788, 24.09], [7.663, 3.123, 16.929], [6.467, 9.536, 22.99], [0.925, 2.596, 20.833], [9.055, 0.786, 24.092], [1.007, 6.018, 20.85], [7.581, 4.283, 22.7], [8.663, 7.934, 18.891], [6.098, 7.801, 18.799], [3.802, 0.788, 24.09], [5.054, 0.786, 22.505], [7.583, 0.784, 22.704], [2.191, 2.471, 19.098], [5.054, 7.786, 22.503], [3.802, 7.789, 24.087], [3.804, 4.288, 24.092], [9.913, 0.887, 20.349], [0.921, 9.463, 20.87], [1.836, 2.115, 16.995], [1.218, 6.041, 22.984], [7.454, 9.578, 19.049], [6.185, 6.084, 20.847], [6.468, 6.035, 22.989], [7.582, 7.788, 22.702], [5.054, 4.287, 22.507], [10.305, 0.788, 22.504], [8.896, 9.622, 20.628], [10.35, 6.04, 24.457], [2.255, 6.023, 19.187], [3.684, 9.513, 20.618], [3.411, 4.292, 18.678], [2.332, 7.792, 22.696], [2.333, 0.791, 22.698], [6.054, 0.741, 18.677], [6.467, 2.534, 22.99], [7.343, 2.429, 18.696], [1.215, 9.541, 22.985], [8.389, 5.724, 17.404], [4.818, 0.805, 20.351], [10.346, 9.541, 24.459], [1.218, 2.54, 22.987], [2.656, 2.54, 24.516], [8.7, 4.602, 14.072], [8.603, 0.732, 18.722], [8.953, 5.929, 20.388], [0.897, 7.731, 18.952], [5.092, 9.536, 24.457], [9.055, 4.285, 24.087], [5.098, 2.536, 24.464], [5.1, 6.04, 24.463], [7.903, 9.537, 24.522], [2.332, 4.29, 22.7], [3.664, 2.562, 20.546], [10.191, 4.32, 20.427], [10.304, 4.286, 22.502], [2.16, 9.55, 19.222], [2.884, 1.175, 12.85], [7.373, 5.087, 15.684], [6.396, 3.454, 14.223], [4.192, 3.498, 15.698], [6.318, 4.372, 18.888], [9.032, 6.685, 12.423], [0.874, 0.77, 19.069], [4.608, 9.2, 16.622], [10.173, 7.969, 16.724], [3.677, 5.999, 20.59], [1.794, 6.955, 14.11], [0.08, 3.887, 16.06], [3.291, 0.714, 15.378], [7.377, 9.183, 16.712], [3.744, 7.688, 14.136], [1.268, 6.174, 15.914], [0.974, 5.57, 12.654]]}, "structure_after_r2SCAN": {"cell_angstrom": [10.5, 10.5, 30.0], "elements": "Si Si O O O O Si Si O Si Si Si O O Si O O O O O Si Si Si O Si Si O O Si Si O Si O O O O O Si Si O O O O O O O O O O O Si O Si O O O Si O O O Si O O O O O O O O Si Si O O O O O Hf Hf Hf O O O Hf O O O O O Hf O Hf O Hf O O O O Hf O O Hf O Hf Hf Hf O O Hf Hf O Hf O O O O O Hf O O O O O Hf Hf Hf O Hf O Hf O O O O O O Hf O O O O O Hf O Hf Ba Lu O Ba O Ba O Ba Ba O Lu Ba O O O O O", "tags": "11101110100010000010101010011111000100001110011001001010010111100110010111211111121212222121212112221222111211222212111221212112221111222222112111111111111111111", "positions_angstrom": [[2.026, 0.836, 15.743], [8.092, 1.11, 9.462], [2.078, 5.73, 9.786], [2.651, 1.291, 7.474], [2.13, 9.962, 16.621], [0.71, 8.679, 13.79], [5.401, 7.32, 13.804], [8.625, 1.405, 6.364], [8.885, 9.802, 14.001], [2.862, 2.906, 7.404], [1.826, 6.92, 8.757], [10.411, 3.842, 6.314], [4.28, 8.023, 10.524], [6.499, 3.457, 7.637], [7.624, 4.631, 7.682], [4.256, 3.054, 6.483], [7.015, 5.874, 6.858], [8.949, 10.359, 5.942], [8.344, 7.325, 14.64], [7.37, 8.236, 5.816], [10.483, 10.164, 13.727], [3.783, 0.12, 7.511], [3.361, 4.773, 10.008], [3.461, 9.398, 6.48], [7.766, 8.843, 14.765], [7.291, 8.768, 9.022], [8.755, 1.414, 8.007], [0.814, 2.924, 12.213], [9.905, 1.967, 11.736], [8.019, 3.741, 10.36], [8.673, 2.263, 12.822], [5.464, 6.988, 10.74], [2.096, 7.242, 5.611], [6.136, 8.044, 8.132], [7.091, 1.838, 5.878], [5.782, 6.734, 12.314], [9.135, 4.276, 7.227], [0.604, 6.722, 6.098], [6.324, 7.329, 6.668], [3.176, 3.6, 8.862], [6.286, 8.74, 14.014], [0.585, 0.619, 14.948], [7.191, 2.388, 9.946], [7.843, 4.937, 9.245], [9.776, 2.42, 5.732], [5.666, 6.23, 14.96], [1.713, 8.309, 9.57], [1.421, 3.504, 6.897], [3.222, 7.095, 7.934], [9.55, 3.31, 10.612], [3.409, 7.758, 6.456], [8.639, 8.682, 8.063], [7.826, 3.601, 13.193], [4.869, 7.239, 5.947], [2.673, 9.867, 11.45], [10.0, 7.893, 5.833], [8.78, 8.806, 6.414], [2.378, 4.147, 13.988], [7.026, 10.352, 9.27], [7.437, 4.35, 11.744], [1.699, 4.268, 12.528], [6.993, 7.742, 10.33], [3.001, 4.111, 11.452], [5.224, 0.85, 7.287], [3.758, 9.966, 8.972], [10.661, 0.592, 12.43], [4.825, 5.565, 10.091], [0.204, 5.249, 5.478], [0.657, 6.54, 7.715], [3.075, 9.078, 10.167], [5.748, 2.313, 6.765], [9.25, 0.88, 10.545], [9.079, 3.051, 19.545], [6.338, 2.741, 20.187], [8.045, 2.784, 23.972], [1.006, 4.482, 18.254], [7.588, 6.437, 18.606], [4.989, 4.516, 19.746], [4.885, 7.99, 19.814], [3.527, 8.084, 18.17], [3.558, 1.003, 18.316], [2.796, 6.288, 23.965], [10.172, 8.081, 19.928], [10.487, 2.786, 23.914], [6.352, 9.825, 20.244], [8.047, 6.282, 23.967], [2.789, 9.787, 23.969], [10.441, 8.039, 21.958], [9.192, 8.036, 23.544], [8.043, 3.3, 16.537], [6.605, 9.783, 22.444], [1.068, 2.834, 20.318], [9.193, 1.033, 23.546], [1.169, 6.255, 20.226], [7.718, 4.53, 22.155], [8.786, 8.159, 18.427], [6.245, 8.034, 18.304], [3.939, 1.035, 23.544], [5.191, 1.034, 21.96], [7.72, 1.031, 22.158], [2.334, 2.704, 18.614], [5.192, 8.033, 21.958], [3.939, 8.036, 23.541], [3.942, 4.536, 23.546], [10.079, 1.102, 19.842], [1.046, 9.741, 20.349], [1.991, 2.294, 16.521], [1.356, 6.288, 22.438], [7.592, 9.811, 18.582], [6.295, 6.29, 20.313], [6.605, 6.282, 22.443], [7.719, 8.035, 22.156], [5.191, 4.534, 21.961], [10.443, 1.035, 21.959], [9.034, 9.85, 20.142], [10.488, 6.288, 23.912], [2.333, 6.282, 18.333], [3.824, 9.755, 20.104], [3.564, 4.425, 18.048], [2.469, 8.039, 22.15], [2.47, 1.038, 22.153], [6.204, 0.967, 18.145], [6.604, 2.781, 22.444], [7.529, 2.63, 18.257], [1.353, 9.788, 22.439], [8.718, 5.88, 17.075], [4.968, 1.047, 19.825], [10.483, 9.788, 23.914], [1.356, 2.787, 22.441], [2.794, 2.787, 23.97], [8.839, 4.688, 13.895], [8.759, 0.942, 18.239], [9.076, 6.166, 19.955], [1.032, 8.036, 18.45], [5.23, 9.783, 23.912], [9.192, 4.532, 23.542], [5.236, 2.783, 23.918], [5.238, 6.287, 23.918], [8.041, 9.784, 23.977], [2.47, 4.537, 22.155], [3.807, 2.813, 20.042], [10.357, 4.585, 19.909], [10.442, 4.533, 21.956], [2.313, 9.794, 18.711], [3.264, 1.43, 12.325], [7.508, 5.235, 15.488], [6.535, 3.514, 14.121], [4.287, 3.71, 15.557], [6.44, 4.622, 18.272], [9.112, 6.732, 12.24], [1.019, 1.004, 18.54], [4.768, 9.554, 16.193], [10.249, 8.232, 16.364], [3.795, 6.222, 19.817], [2.016, 6.964, 14.179], [0.1, 3.919, 15.844], [3.353, 0.934, 14.821], [7.547, 9.409, 16.263], [3.88, 7.811, 13.907], [1.796, 6.402, 16.237], [1.021, 5.745, 12.576]]}, "run_times": ["melt and quench of 2 cells with the learned potential PET-MAD, 64 runs (161 atoms): 1,954 to 5,116 s each on 4 vCPUs (AMD EPYC, Intel Xeon).", "r²SCAN relaxation, 128 runs (161 atoms): 110 to 1,022 s each on 16 vCPUs (AMD EPYC, Intel Xeon).", "HSE06 single point, 4 runs (161 atoms): 421 to 685 s each on 16 vCPUs (AMD EPYC, Intel Xeon)."]}